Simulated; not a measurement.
{"formula": "Zn3Rh3O8", "space_group": "R-3m", "property": "Bader charges", "method": {"name": "r²SCAN, with Bader's analysis of the density", "program": "our DFT code", "known_error": "In our tests on over 100 crystals, our DFT code's and VASP's mean charges of an element differed by 0.01 e in the median, and by about 0.3 e at most, in perchlorates, where our DFT code's match a calculation with all the electrons."}, "notes": ["Sites are numbered by element in the order of the structure's list, and are given only where an element's atoms differ by 0.05 e or more.", "A Bader charge is not an oxidation state: in a salt it's usually smaller, and in an alloy it also counts how the atoms share the space.", "Our own script averages the atoms' charges, and gives any maximum of the density on a bond between two like atoms of a non-metal or metalloid to those atoms.", "Electrons between the atoms, as in an electride, count as an atom's unless the density has a maximum there.", "The remaining notes are on the crystal's structure and ground state.", "Without a U, r²SCAN can turn an insulating oxide or halide with moments into a metal.", "r²SCAN can give a metal moments that are too large, or that the real one lacks, and can choose the wrong order."], "caution": "The crystal's structure or ground state is in some doubt; see the notes after the results.", "values": {"mean_charges_e": {"Zn": 1.35, "Rh": 1.45, "O": -1.05}, "charges_of_unlike_sites_e": {"O1": -1.0, "O2": -1.07}, "mean_basin_volumes_Å3": {"Zn": 10.1, "Rh": 11.3, "O": 11.1}}, "structure": {"cell": {"a": 6.061, "c": 14.441}, "sites": [["Zn", "3a", 0, 0, 0], ["Zn", "6c", 0, 0, 0.3812], ["Rh", "9d", 0.5, 0, 0.5], ["O", "6c", 0, 0, 0.241], ["O", "18h", 0.1554, 0.8446, 0.0901]], "relaxed_in": "r²SCAN", "starting_structure": "a calculated one from the Alexandria database"}, "ground_state": {"method": "r²SCAN", "program": "our DFT code", "energy_above_hull_meV_per_atom": 9, "magnetic_order": "antiferromagnetic", "kind_of_order_is_decided_in_this_method": false}, "notes_on_the_results": {"notes": ["The remaining notes are on the crystal's structure and ground state.", "The magnetic order is undecided, since the lowest states are too close to rank with confidence."]}, "run_times": {"this_property": ["Our DFT code, r²SCAN single point with Bader charges (28 atoms, 338 k-points, spin-polarised): 47 s on 16 vCPUs (AMD EPYC)."]}}